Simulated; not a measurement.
{"formula": "Ce(HPO3)2", "space_group": "P-3m1", "property": "one free layer's structure and bands, and the energy to peel it off the crystal", "method": {"name": "r²SCAN+rVV10, with HSE06 for the gap that is marked so", "program": "dft", "known_error": "In our tests its exfoliation energies lay within the wide scatter of measurements for three crystals and 35% under the one measurement for a fourth, the gaps of 11 monolayers were on average a fifth narrower than tunnelling spectra give on a substrate (which itself narrows them), and the ionisation energies of three dichalcogenides were within 0.15 eV of the usual values on a substrate, so that with the narrow gaps their affinities came out 0.4 to 0.6 eV too large, while wide-gap BN's ionisation energy was 1.5 eV too small. Those tests were all without HSE06."}, "notes": ["The layer's values leave out spin–orbit coupling.", "The shortest contact between the crystal's layers is H–O.", "The layer was relaxed with about 14 Å of vacuum between its images, keeping its symmetry, and wasn't tested for distortions or unstable vibrations. Its cell is converged to about 0.3% by its stress, with any steps made between relaxations in fixed cells.", "The space group and the ground state are the bulk crystal's, as are the sizes of the errors in the later notes, though their warnings about the method hold for the layer too.", "The remaining notes are on the crystal's structure and ground state.", "The gap in r²SCAN+rVV10 is typically 20 to 30% too narrow, by our tests."], "caution": "Some of these results are doubtful; see the notes after them.", "structure": {"free_layer": {"layer_group_in_its_standard_setting": "p-3m1", "cell": {"a": 5.714, "b": 5.714, "gamma": 120.0}, "columns": ["element", "x", "y", "height_Å"], "atoms": [["Ce", 0.0, 0.0, 0.0], ["H", 0.3333, 0.6667, -3.105], ["H", 0.6667, 0.3333, 3.105], ["P", 0.3333, 0.6667, -1.705], ["P", 0.6667, 0.3333, 1.705], ["O", 0.1857, 0.3714, -1.268], ["O", 0.1857, 0.8143, -1.268], ["O", 0.6286, 0.8143, -1.268], ["O", 0.3714, 0.1857, 1.268], ["O", 0.8143, 0.1857, 1.268], ["O", 0.8143, 0.6286, 1.268]], "relaxed_in": "r²SCAN+rVV10"}, "bulk_crystal": {"cell": {"a": 5.748, "c": 5.186}, "sites": [["Ce", "1a", 0, 0, 0], ["H", "2d", "1/3", "2/3", 0.4056], ["P", "2d", "1/3", "2/3", 0.6755], ["O", "6i", 0.1867, 0.8133, 0.7616]], "relaxed_in": "r²SCAN+rVV10", "starting_structure": "a measured one from the Crystallography Open Database"}}, "values": {"exfoliation_energy_meV_per_Å2": 16.6, "exfoliation_energy_meV_per_atom": 43, "layer_band_gap_eV": 1.73, "layer_gap_is_direct": true, "layer_valence_top_at": "Γ", "layer_conduction_bottom_at": "Γ", "layer_band_gap_hse06_eV": 3.3, "layer_ionisation_energy_eV": 7.03, "layer_electron_affinity_eV": 5.3, "layer_magnetic_order": "none", "layer_thickness_between_outermost_nuclei_Å": 6.21, "layer_strain_when_freed_percent": -0.6, "layer_spacing_in_the_crystal_Å": 5.19, "shortest_contact_between_layers_Å": 3.01}, "ground_state": {"method": "r²SCAN+rVV10", "program": "dft", "energy_above_hull_meV_per_atom": 120, "magnetic_order": "none"}, "notes_on_the_results": {"notes": ["Where the edges lie is less sure than the gap, since other valleys may come close.", "In HSE06, by the DFT code, at the same positions and without spin–orbit coupling, the layer's gap is 3.30 eV, direct or nearly so. The crystal's gap in HSE06 is 3.24 eV."]}, "run_times": {"this_property": ["r²SCAN+rVV10 single point, 4 runs (11 atoms): from 10 s (96 k-points) to 29 s (16 k-points, cell with vacuum) on 4 vCPUs (AMD EPYC), summing to 84 s.", "r²SCAN+rVV10 relaxation in a fixed cell, 3 runs (11 atoms, 16 k-points, cell with vacuum): from 69 s (4 steps) to 2.3 min (5 steps) on 4 vCPUs (AMD EPYC), summing to 4.7 min.", "r²SCAN+rVV10 single point with band energies (11 atoms, 16 k-points, bands at 33 k-points, cell with vacuum): 16 s on 16 vCPUs (AMD EPYC).", "r²SCAN+rVV10 single point with band energies (11 atoms, 16 k-points, bands at 6 k-points, cell with vacuum): 31 s on 4 vCPUs (AMD EPYC).", "HSE06 single point with band energies, 2 runs (11 atoms, bands at 1 k-point): 32 s (80 k-points) and 2.1 min (36 k-points, cell with vacuum) on 16 vCPUs (AMD EPYC).", "Together these used 73 vCPU-minutes."]}}